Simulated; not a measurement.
{"series": "Permittivity and gap: perovskite SrTiO₃ with n times 1 Bi for Sr and 1 Na for Sr, in the lowest arrangement found, stress-free", "what_changes": "the share", "about": "These values are gathered from the members' own records, and the series may have further members that aren't given here. A pair of members is compared in the methods that have both. The methods disagree on it if two put it in opposite orders, each by more than any stated margin, and it's otherwise too close to tell if one is within that margin. Signs are counted likewise. A percentage is null where the mean size is within the margin. Agreement between methods doesn't show that they're right.", "quantities": [{"quantity": "1000 over the mean static permittivity"}, {"quantity": "the permittivity between fields of ±1 MV/cm along the most polarisable axis", "methods_and_checks": [{"for": ["n = 0"], "about": "DFT in VASP at 0 K, in small ordered cells, from structures that the learned potential PET-MAD proposed. Each functional has its own relaxations. Of the checks against measurements that bear on such cells, r²SCAN+rVV10 passed none and missed 1, as the members' records say."}, {"for": ["n = 1 in 8 formula units, Sr₆BiNaTi₈O₂₄", "n = 1 in 4 formula units, Sr₂BiNaTi₄O₁₂"], "about": "DFT in VASP at 0 K, in small ordered cells, from structures that the learned potential PET-MAD proposed. Each functional has its own relaxations. Of the checks against measurements that bear on such cells, r²SCAN+rVV10 passed none and missed 1, as the members' records say. A doped cell is one arrangement in one shape of cell, either of which can decide the sign of a change."}], "members": [{"member": "n = 0", "note": "The field switches it in r²SCAN+rVV10 and PBEsol. Its own record lists a doubt.", "PBEsol": 267.0, "LDA": 195.0}, {"member": "n = 1 in 8 formula units, Sr₆BiNaTi₈O₂₄", "note": "The field switches it in PBEsol. Its own record lists a doubt.", "PBEsol": 294.0, "LDA": 204.0}, {"member": "n = 1 in 4 formula units, Sr₂BiNaTi₄O₁₂", "note": "Its own record lists a doubt.", "PBEsol": 95.3, "LDA": 125.0}], "agreement": {"margin": 6.1, "all methods": {"on_each_member's_sign": {"agree": 3, "disagree": 0}, "on_each_pair's_order": {"agree": 3, "disagree": 0}}}}, {"quantity": "the gap, in eV", "methods_and_checks": [{"for": ["n = 0"], "about": "DFT in VASP at 0 K, in small ordered cells, from structures that the learned potential PET-MAD proposed. Each functional has its own relaxations, but for the hybrids and any G₀W₀, which are on the r²SCAN+rVV10 structures. Of the checks against measurements that bear on such cells, HSE06 passed 1 and missed none, as the members' records say."}, {"for": ["n = 1 in 8 formula units, Sr₆BiNaTi₈O₂₄", "n = 1 in 4 formula units, Sr₂BiNaTi₄O₁₂"], "about": "DFT in VASP at 0 K, in small ordered cells, from structures that the learned potential PET-MAD proposed. Each functional has its own relaxations, but for the hybrids and any G₀W₀, which are on the r²SCAN+rVV10 structures. Of the checks against measurements that bear on such cells, HSE06 passed 1 and missed none, as the members' records say. A doped cell is one arrangement in one shape of cell, either of which can decide the sign of a change."}], "members": [{"member": "n = 0", "note": "Its own record lists a doubt.", "PBEsol": 2.12, "LDA": 1.98, "HSE06": 3.49, "dielectric-dependent hybrid": 3.42}, {"member": "n = 1 in 8 formula units, Sr₆BiNaTi₈O₂₄", "note": "Its own record lists a doubt.", "PBEsol": 2.14, "LDA": 2.0, "HSE06": 3.57, "dielectric-dependent hybrid": 3.5}, {"member": "n = 1 in 4 formula units, Sr₂BiNaTi₄O₁₂", "note": "Its own record lists a doubt.", "PBEsol": 2.29, "LDA": 2.22, "HSE06": 3.86, "dielectric-dependent hybrid": 3.84}], "agreement": {"margin": 0.02, "all methods": {"on_each_member's_sign": {"agree": 3, "disagree": 0}, "on_each_pair's_order": {"agree": 2, "disagree": 0, "too_close_to_tell": 1}}}}]}